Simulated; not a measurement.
{"formula": "ZrH", "space_group": "P4_2/mmc", "property": "orbital make-up of the electronic states", "method": {"name": "r²SCAN, with Löwdin's projections of the states", "program": "our DFT code", "known_error": "In our tests on 61 crystals, our DFT code and VASP agreed within 0.05 eV on a centre and 1 point on a share nine times in ten, but another choice of orbitals often changes a share by 10 to 60% of itself, and typically moves a centre by 0.1 eV, or by 0.3 for an early metal's d and 0.7 for a metal's p."}, "notes": ["Our DFT code projects the states on free atoms' orbitals, made orthogonal by Löwdin's method, and our own script averages over energy, so counts and shares are approximate.", "A shell's centre is the mean energy of the middle 80% of its filled states, over all its element's atoms, and its marks are the means around their 10% and 90% points. Its count includes its share of the bonds, so a formally empty shell has one too.", "Energies are from the Fermi level, and states are counted down to −12 eV, or −17 for Zr 4d. A shell may have gaps between its marks, so its centre is a mean and needn't be a level. Weight in a distant band can pull a mark far out, and the centre too.", "Densities of states are of both spins, and are converged to about 5%, except beside narrow peaks and in dips. Those at the Fermi level are averaged over about 0.1 eV, so beside a steep edge they take in its tail.", "The rest of the states lies in shells that aren't named, such as most elements' outer s, or in no orbital, as between the atoms. Most metals' empty p shells aren't projected on, so their neighbours' counts and shares take in part of that weight."], "values": {"filled_shells": {"Zr 4d": {"electrons_per_atom": 3.1, "centre_eV": -2.0, "lower_mark_eV": -6.3, "upper_mark_eV": -0.4}, "H 1s": {"electrons_per_atom": 1.1, "centre_eV": -6.15, "lower_mark_eV": -7.6, "upper_mark_eV": -4.8}}, "states_at_the_fermi_level_per_eV_per_atom": 0.43, "mean_states_per_eV_per_atom_in_ranges_from_the_fermi_level": {"−1.5 to 0 eV": 0.5, "−0.3 to 0 eV": 0.44, "0 to 0.3 eV": 0.49, "0 to 1.5 eV": 0.55}, "shares_at_the_fermi_level_percent": {"Zr 4d": 87, "H 1s": 1, "the rest": 12}, "states_at_the_fermi_level_per_eV_per_atom_of_its_element": {"Zr 4d": 0.76, "H 1s": 0.005}}, "structure": {"cell": {"a": 3.247, "c": 4.973}, "sites": [["Zr", "2c", 0, 0.5, 0], ["H", "2e", 0, 0, 0.25]], "relaxed_in": "r²SCAN", "starting_structure": "a measured one, of the deuterated compound, from the Crystallography Open Database"}, "ground_state": {"method": "r²SCAN", "program": "our DFT code", "energy_above_hull_meV_per_atom": 0, "magnetic_order": "none"}, "notes_on_the_results": {"notes": ["Within 1.5 eV of the Fermi level the density of states, per eV and atom and averaged over about 0.1 eV, is highest (0.65) at +1.20 eV. Within 1.5 eV of the Fermi level it is lowest (0.40) at −0.05 eV."]}, "run_times": {"this_property": ["Our DFT code, r²SCAN single point with density of states (4 atoms, 847 k-points, 5,200-point k-mesh for the density of states): 9 s on 4 vCPUs (AMD EPYC)."]}}